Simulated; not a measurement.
{"property": "migration barrier of a dopant or an impurity", "host": "CaF2", "host_structure": "fluorite-type", "guest": "Ru", "defect": "interstitial Ru", "charge": 1, "unpaired_electrons": 3, "choice_of_charge": "A rough first look in r²SCAN tried the charges +4, +3, +2 and +1. This one was taken as the lowest of those over part of the gap. It needn't be the stable one at a given Fermi level.", "definition": "The highest point of the lowest path that was found on which the guest can travel without end in at least one direction, counted from the defect's lowest form (a form is a relaxed local minimum), at a fixed charge and spin. As for diffusion in equilibrium, the path needn't pass through that form, though a guest that starts there has to get out of it first. The guest may take a host atom's site while that atom stays beside it (within 3.3 Å for the lowest form, unless the path has a lower one, and about 4.7 Å on the way, or 0.3 Å more in the larger cell). It leaves out the energy to form the defect, and any trapping at others.", "method": "Plane-wave PAW DFT in our DFT code, on the host's r²SCAN lattice, with the supercell fixed and all atoms free. Forms were relaxed from many starts and joined by climbing-image elastic bands, in r²SCAN at 420 eV, in 81 sites with one mean-value k-point. The search then went on from its low forms and hops in 324 sites with the Γ point. In all it took 135 relaxations and 109 bands in r²SCAN. r²SCAN's barrier is from single points on the deciding structures, at 520 eV with one mean-value k-point. HSE06's adds to each of those the change from r²SCAN to HSE06 in the 81-site cell, where both relaxed the forms and the bands. HSE06 had no search of its own. The number of unpaired electrons was held, and a path on which it changes could be lower. A charged cell has a uniform background, and no correction, which would nearly cancel in a barrier. There is no zero-point, thermal, spin–orbit or added dispersion term.", "known_errors": "Against measured barriers of interstitials, r²SCAN missed 13 in covalent semiconductors, mostly silicon, by 0.11 eV on average (at worst 0.75 too low); 5 of H, Li and He in TiO₂, SnO₂ and In₂O₃ by 0.42 eV on average (at worst 1.15 too low); and 10 loosely measured ones, most in nitrides, by 0.43 eV on average (at worst 1.15 too low). HSE06 did about as well. None was of a halogen or in HfO₂, ZrO₂ or Al₂O₃, and a measured barrier can include trapping or be along a harder direction. The search can miss a lower form or path. A second one, with other random starts and twice the effort, moved 3 of 97 barriers by over 0.1 eV. VASP, on the same structures, came within 0.02 eV of 18 r²SCAN barriers of closed-shell defects in hosts with a gap, on average, and 0.11 at worst.", "doubts": ["Some of these results are doubtful; see the notes after them."], "migration_barrier_eV": {"r2SCAN": 2.65, "HSE06": 2.56}, "r2SCAN_barrier_is_for_travel": "in all three dimensions", "directions": {"about": "These are r²SCAN's as relaxed, and those by extent count from form A. Directions and planes are in the conventional cell, and stand for their equivalents, which together may span more dimensions than one path does. All but the lowest had a lighter search, and so are upper bounds.", "r2SCAN_barriers_by_extent_of_travel_eV": {"in all three dimensions": 2.65}}, "path": {"about": "Structures and energies here are r²SCAN's as relaxed, before the final single points, and energies count from form A. A letter stands for all of a form's copies by symmetry, and a hop may be taken either way. Up to five of the lowest forms are listed, with those on the path. Other atoms than those named may lie well off their sites.", "forms": {"A": {"r2SCAN_energy_eV": 0.0, "is": "Ru between the sites. Nearest to the guest are 8 F at 2.36 Å and 6 Ca at 2.90 Å."}, "B": {"r2SCAN_energy_eV": 1.78, "is": "Ru 0.3 Å from a site of Ca, with a displaced Ca atom 2.8 Å from it. Nearest to the guest are 4 F at 2.34 Å, 4 F at 2.66 to 2.68 Å and 1 Ca at 2.83 Å."}, "C": {"r2SCAN_energy_eV": 2.73, "is": "Ru on a site of F, with a displaced F atom 2.1 Å from it. Nearest to the guest are 1 F at 2.15 Å and 6 F at 2.41 to 2.53 Å."}}, "hops": [{"hop": 1, "between": ["A", "A"], "largest_moves": "Ru by 3.9 Å", "r2SCAN_energies_along_it_eV": [0.0, 0.27, 1.13, 2.29, 2.65, 2.43, 1.46, 0.61, 0.16, 0.0], "is_the_highest": true, "its_moments_or_occupations_change_on_the_way": true}], "a_sequence_of_hops_that_repeats": [1], "at_the_highest_saddle": "Nearest to the guest are 2 F at 2.01 Å."}, "other_spins_with_energies_over_this_lowest_form": [{"unpaired_electrons": 1, "lowest_form_eV": {"r2SCAN_in_the_smaller_cell": 0.86}, "top_of_its_path_eV": {"r2SCAN_in_the_smaller_cell": 3.21}}], "r2SCAN_as_relaxed_by_sites_in_the_supercell_eV": {"81": 3.01, "324": 2.65, "81, for the larger cell's form and saddle": 3.01}, "structures": {"about": "The cells are the host's r²SCAN ones. The atoms are those within 4.5 Å of the guest, in Å from it, as r²SCAN relaxed them. The saddle needn't lie beside the lowest form.", "space_group": "Fm-3m (225)", "conventional_cell_ang": [[5.439, 0.0, 0.0], [0.0, 5.439, 0.0], [0.0, 0.0, 5.439]], "supercell_ang": [[0.0, 0.0, 16.316], [16.316, 0.0, 0.0], [0.0, 16.316, 0.0]], "lowest_form": ["Ru 0.00 0.00 0.00", "F 1.37 1.36 -1.36", "F -1.36 1.36 1.37", "F 1.36 -1.37 -1.36", "F 1.37 1.36 1.37", "F -1.36 1.36 -1.36", "F -1.36 -1.36 1.37", "F 1.36 -1.37 1.37", "F -1.37 -1.37 -1.36", "Ca 0.00 2.90 0.00", "Ca 0.00 0.00 -2.90", "Ca -2.90 0.00 0.00", "Ca 2.90 0.00 0.00", "Ca 0.00 0.00 2.90", "Ca 0.00 -2.90 0.00"], "highest_saddle": ["Ru 0.00 0.00 0.00", "F 0.50 -0.48 -1.88", "F -0.50 0.48 1.88", "Ca -1.82 1.86 0.16", "Ca 1.82 -1.86 -0.16", "F -2.39 0.14 -1.34", "F 2.39 -0.14 1.34", "F -0.14 2.44 -1.35", "F 0.14 -2.44 1.35", "F -2.91 0.17 1.31", "F 2.91 -0.17 -1.31", "F -0.15 2.93 1.34", "F 0.15 -2.93 -1.34", "Ca -1.35 -1.41 -2.85", "Ca 1.35 1.41 2.85", "Ca -1.40 -1.37 2.86", "Ca 1.40 1.37 -2.86", "F -2.64 -2.65 1.38", "F 2.64 2.65 -1.38", "F 2.66 2.64 1.38", "F -2.66 -2.64 -1.38", "F 0.03 -0.03 4.22", "F -0.03 0.03 -4.22", "Ca -4.05 -1.33 0.02", "Ca 4.05 1.33 -0.02", "Ca 1.33 4.06 0.01", "Ca -1.33 -4.06 -0.01", "F 2.91 -2.91 1.39", "F -2.91 2.91 -1.39"]}, "notes_on_the_results": {"doubts": ["1 of the search's elastic bands or relaxations gave no result, which could hide a lower path.", "r²SCAN's barrier changed by -0.36 eV from the smaller supercell to the larger, so it may not be converged in the cell's size."]}, "warnings_in_any_run_including_those_set_aside": {"cutoff_below_recommended": "The cutoff of 420 eV is below the recommended 500 eV.", "changed_orbitals": "An atom's p, d or f electrons moved to other orbitals or atoms between two SCF runs.", "changed_spin": "The magnetic moment of an atom or the cell changed by 0.4 Bohr magnetons between two SCF runs.", "neb_electronic_states": "The barrier may be based on energies from two different electronic states.", "neb_end_point": "The last end point is at least 0.012 eV higher than another geometry on the same side of the energy maximum, so the barrier from this end point is underestimated.", "barrier_in_doubt": "The barrier may be inaccurate."}, "run_times": ["a first look at one charge, with several r²SCAN relaxations side by side, in our DFT code (82 atoms): 597 s on 16 vCPUs (AMD EPYC).", "a stretch of the search, which is many r²SCAN relaxations and elastic bands, in our DFT code, 9 runs (82 atoms): 2,327 to 7,730 s each on 16 vCPUs (AMD EPYC, Intel Xeon).", "r²SCAN single point, in our DFT code, 6 runs (82 atoms): 19 to 34 s each on 16 vCPUs (AMD EPYC, Intel Xeon).", "a stretch of the search, which is many r²SCAN relaxations and elastic bands, in our DFT code, 2 runs (325 atoms): 1,763 to 8,128 s each on 32 vCPUs (AMD EPYC).", "r²SCAN single point, at the higher cutoff and on the finer mesh, in our DFT code, 3 runs (325 atoms): 385 to 552 s each on 16 vCPUs (AMD EPYC).", "relaxations in r²SCAN and then in HSE06, in our DFT code (82 atoms): 177 s on 16 vCPUs (AMD EPYC).", "elastic bands in r²SCAN and then in HSE06, with their ends' relaxations, in our DFT code, 2 runs (82 atoms): 1,325 to 1,558 s each on 16 vCPUs (AMD EPYC).", "HSE06 single point, in our DFT code (82 atoms): 214 s on 16 vCPUs (AMD EPYC)."]}